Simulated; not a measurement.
{"formula": "Ca2TeSe", "space_group": "R-3m", "property": "lattice thermal conductivity", "of": {"temperature_K": 600}, "method": {"name": "the phonons' Boltzmann equation with three-phonon, four-phonon and isotope scattering, and wave-like tunnelling between branches, on forces from r²SCAN+rVV10", "program": "The DFT code, phono3py 4.13 and FourPhonon 1.3, with our own scripts for the force constants", "known_error": "In our test of r²SCAN near 300 K on 44 crystals that are bonded in three dimensions, it lay typically 13% above single crystals' measured values and 50% above polycrystals', and one in ten was off by a factor of 2."}, "notes": ["Te and Se are ordered here on sites with like surroundings, over which a real sample may mix them at random. The conductivity is the ordered model's. Scattering by disorder is left out, so the disordered alloy's may be several times lower, above all where it mixes unlike masses.", "The conductivity is a mean over directions, for the perfect lattice as it is at 0 K, whether or not that survives to this temperature.", "The force constants were fitted to the forces in 108 randomly displaced supercells, with Born charges found by perturbation theory with r²SCAN.", "The strongest bonds set the cubic forces' share, which says little of a loosely held atom.", "The carriers' medians are weighted by the heat that each mode carries, and that of the free path needn't be the product of the other two. These medians follow whichever modes still carry the heat, so more scattering can raise them.", "Branches are counted from the lowest at each wavevector.", "The phonons' mesh has 3,249 wavevectors, and a listed mode's share of the heat is that of all its equivalent wavevectors together. The modes nearest Γ also stand for the longer waves that the mesh misses, so their shares, and those of the lowest frequencies, depend on the mesh. The four-phonon rates are sampled at random, so the lifetime and share of a mode that is scattered mostly that way can be far off.", "Tunnelling between branches is in the conductivity, and is left out of the shares of the heat and of the medians.", "Wavevectors q are in the reciprocal axes of the conventional cell.", "The values leave out spin–orbit coupling.", "The remaining notes are on the crystal's structure and ground state.", "The gap in r²SCAN+rVV10 is typically 20 to 30% too narrow, by our tests.", "With spin–orbit coupling a gap in r²SCAN+rVV10 is usually too narrow, so it needn't be nearer the real one than the gap without."], "values": {"conductivity_W_per_m_K": 3.2, "conductivity_by_axis_W_per_m_K": {"a": 3.1, "b": 3.1, "c": 3.4}, "isotopically_pure_conductivity_W_per_m_K": 3.3, "conductivity_in_100_nm_grains_W_per_m_K": 2.4, "frequency_below_which_heat_is_carried_in_100_nm_grains_cm-1": {"50%": 69, "90%": 130}, "percent_of_heat_by_the_lowest_three_branches_in_100_nm_grains": 73, "lattice_thermal_diffusivity_mm2_per_s": 2.3, "isochoric_heat_capacity_MJ_per_m3_K": 1.42, "heat_carriers": {"median_free_path_nm": 16, "median_speed_km_per_s": 2.2, "median_lifetime_ps": 7.6, "percent_of_heat_capacity_that_carries_half_the_heat": 2.4}, "frequency_below_which_heat_is_carried_cm-1": {"50%": 55, "90%": 121}, "percent_of_heat_by_frequency_cm-1": {"0 to 20": 10, "20 to 40": 24, "40 to 60": 20, "60 to 80": 19, "80 to 100": 9, "100 to 120": 7, "120 to 140": 4, "140 to 160": 1, "160 to 180": 2, "over 180": 4}, "percent_of_heat_by_branch": {"1": 39, "2": 21, "3": 19, "4": 5, "5": 6, "6": 4, "7 to 12": 7}, "modes_that_carry_the_most_heat": [{"branch": 1, "at": "q = (1/19, 1/19, 0)", "equivalent_wavevectors": 6, "frequency_cm-1": 20, "speed_km_per_s": 2.4, "lifetime_ps": 180, "percent_of_heat": 3.0}, {"branch": 1, "at": "q = (1/19, 1/19, 2/3)", "equivalent_wavevectors": 12, "frequency_cm-1": 31, "speed_km_per_s": 2.2, "lifetime_ps": 110, "percent_of_heat": 2.7}, {"branch": 3, "at": "q = (0, 0, 1/3)", "equivalent_wavevectors": 2, "frequency_cm-1": 23, "speed_km_per_s": 4.3, "lifetime_ps": 79, "percent_of_heat": 2.3}, {"branch": 1, "at": "q = (0, 1/19, 1/3)", "equivalent_wavevectors": 6, "frequency_cm-1": 17, "speed_km_per_s": 2.5, "lifetime_ps": 96, "percent_of_heat": 2.1}, {"branch": 1, "at": "q = (1/19, 0, 1/3)", "equivalent_wavevectors": 6, "frequency_cm-1": 17, "speed_km_per_s": 2.5, "lifetime_ps": 88, "percent_of_heat": 1.9}, {"branch": 3, "at": "q = (1/19, 0, 0)", "equivalent_wavevectors": 6, "frequency_cm-1": 21, "speed_km_per_s": 4.7, "lifetime_ps": 20, "percent_of_heat": 1.6}, {"branch": 1, "at": "q = (2/19, 0, 1/3)", "equivalent_wavevectors": 6, "frequency_cm-1": 25, "speed_km_per_s": 2.3, "lifetime_ps": 100, "percent_of_heat": 1.4}, {"branch": 1, "at": "q = (2/19, 1/19, 1/3)", "equivalent_wavevectors": 12, "frequency_cm-1": 32, "speed_km_per_s": 2.2, "lifetime_ps": 59, "percent_of_heat": 1.4}], "heat_capacity_weighted_anharmonic_linewidth_percent_of_frequency": 3.0, "that_linewidth_without_four_phonon_scattering_percent": 1.7, "cubic_forces_at_classical_thermal_displacements_percent_of_harmonic": 26, "four_phonon_percent_of_heat_carrying_phonons_scattering": 16, "tunnelling_percent_of_conductivity": 4}, "structure": {"cell": {"a": 4.328, "c": 21.281}, "sites": [["Ca", "6c", 0, 0, 0.2445], ["Te", "3a", 0, 0, 0], ["Se", "3b", 0, 0, 0.5]], "relaxed_in": "r²SCAN+rVV10", "starting_structure": "a calculated one from the Alexandria database"}, "ground_state": {"method": "r²SCAN+rVV10", "program": "dft", "energy_above_hull_meV_per_atom": 21, "magnetic_order": "none"}, "notes_on_the_results": {"notes": ["The conductivity would be 24% higher without four-phonon scattering, and 1% lower in the relaxation-time approximation.", "Our own correction for the longest sound waves, which phono3py's mesh samples poorly, gives 6% of the conductivity.", "The grains' walls are taken to scatter every phonon. The conductivity in grains includes 0.12 W/(m K) of tunnelling, which was calculated again with the walls' scattering added to the modes' widths.", "Tunnelling isn't calculated again for the mean values without four-phonon scattering and with one isotope of each element, but is held at 0.13 W/(m K).", "By the fitted force constants, the lowest optical mode at Γ is 105 cm⁻¹, moving the atoms mostly perpendicular to c, with 53% of its kinetic energy on Se and 45% on Te; and the lowest mode of the waves that double the cell, at q = (0, 0, 3/2), is 62 cm⁻¹, moving the atoms mostly perpendicular to c, with 82% of its kinetic energy on Te and 18% on Ca. A mode can be low because its atoms are heavy, so these shares needn't show which atom is held most loosely.", "A separate calculation of its harmonic spectrum, by frozen waves, found no imaginary mode at its own wavevectors."]}, "run_times": {"this_property": ["Drawing of randomly displaced supercells: 1 s on 4 vCPUs (AMD EPYC).", "r²SCAN+rVV10 single point, 66 runs: from 7 s (24 atoms, 12 k-points) to 22 s (32 atoms, 18 k-points) on 16 vCPUs, summing to 12 min.", "r²SCAN+rVV10 single point, 46 runs: from 10 s (16 atoms, 18 k-points) to 27 s (28 atoms, 8 k-points) on 4 vCPUs (AMD EPYC), summing to 14 min.", "r²SCAN DFPT permittivity and Born charges with their ground state (4 atoms, 196 k-points, further k-points of its own for the field's response): 25 s on 4 vCPUs (AMD EPYC).", "phono3py and FourPhonon, phonon Boltzmann transport with three-phonon scattering and randomly sampled four-phonon processes, after a fit of force constants to given forces (4 atoms, 3,249 three-phonon q-points): 3.0 min on 16 vCPUs (Intel Xeon).", "Together these used 4.9 vCPU-hours."]}}